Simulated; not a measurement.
{"formula": "PbCu2TeO6", "space_group": "P1", "property": "relaxed structure and formation energy", "method": {"name": "r²SCAN", "program": "dft", "known_error": "On oxides and halides in our tests, it missed measured formation enthalpies by 0.07 eV per atom and volumes by 1% on average. Its competing phases and elements may have used any of our builds. Put on one zero, their energies agreed within 0.13 meV per atom in nine of ten, but about one magnetic run in fifty ended in another state."}, "notes": ["A learned potential took the relaxation's first steps, and DFT finished it. No distortion of lower symmetry was looked for, except any that an order of spins or orbitals brings, so the crystal may be unstable against one.", "The values with spin–orbit coupling rest on a further run, with no atom moved and the spins started along c. All the others leave it out. In our tests on four compounds of Pb, formation energies lay 0.12 eV per atom below measured enthalpies on average without the coupling, and 0.03 below with it.", "The hull is built from a list of measured and predicted phases of these elements, in the same method. Most of those were relaxed by a learned potential and then loosely by DFT, which in a few left the potential's cell as it was.", "In our tests the cohesive energies of 22 transition metals missed by 0.4 eV per atom on average, and a compound carries its elements' errors in proportion.", "Without spin–orbit coupling, which lowers free atoms of Tl, Pb, Bi and Po, the cohesive energy is too high.", "A label such as Cu1 counts that element's sites, in the structure's order.", "The formation energy is relative to fcc Pb, fcc Cu, trigonal Te and O₂ molecules.", "Our list of phases has no other structure of this formula, so none was compared.", "r²SCAN binds monovalent Cu in oxides too weakly against divalent Cu and the metal, by about 0.1 eV for each Cu atom in our test against measurement. So it makes Cu₂O unstable against CuO and Cu, though the real one is stable.", "Its gap is called direct or indirect in the zone of the magnetic cell, which is twice as large as the crystal's primitive cell and folds its bands.", "r²SCAN can choose the wrong magnetic order, or give one to a crystal that really has none."], "caution": "Some of these results are doubtful; see the notes after them.", "values": {"formation_energy_eV_per_atom": -0.94, "energy_above_hull_meV_per_atom": 85, "cohesive_energy_eV_per_atom": 3.93, "band_gap_eV": 0.82, "gap_is_direct": true, "least_direct_gap_eV": 0.82, "density_g_per_cm3": 6.97, "volume_Å3_per_atom": 13.29, "magnetic_order": "antiferromagnetic", "kind_of_order_is_decided_in_this_method": true, "net_moment_μB_per_formula_unit": 0.0, "formation_energy_with_spin_orbit_eV_per_atom": -0.901, "band_gap_with_spin_orbit_eV": 0.81, "dimensions_of_bonding": 3, "is_polar": true, "nearest_neighbours_Å": {"Cu–O": 1.9, "Te–O": 1.91, "Pb–O": 2.33}, "neighbours": {"Pb": "6 O at 2.33 to 2.93 Å and 1 Cu at 2.99 Å [1 more O at 3.28 Å]", "Cu1": "4 O at 1.90 to 2.01 Å and 1 Pb at 2.99 Å [CuO₄, with angles of 79 to 152°]", "Cu2": "5 O at 1.95 to 2.25 Å", "Te": "6 O at 1.91 to 2.00 Å [TeO₆ octahedron, angles 79 to 102°]", "O1": "2 Cu at 1.95 and 2.25 Å, 1 Te at 2.00 Å and 1 Pb at 2.33 Å", "O2": "1 Te at 1.91 Å, 1 Cu at 1.95 Å (Te–O–Cu 104°) and 1 Pb at 2.84 Å", "O3": "2 Cu at 1.95 and 2.01 Å, 1 Te at 1.98 Å and 1 Pb at 2.76 Å", "O4 and O5": "1 Cu at 1.90 to 1.97 Å, 1 Te at 1.92 to 1.95 Å (Cu–O–Te 122°) and 1 Pb at 2.35 to 2.52 Å", "O6": "1 Te at 1.93 Å, 2 Cu at 1.96 and 2.03 Å and 1 Pb at 2.93 Å"}, "shortest_distances_of_other_pairs_Å": {"Cu–Cu": 3.37}, "lowest_mixture_of_other_formulas": [{"formula": "PbTeO4", "space_group": "C2/c", "share_of_atoms": 0.6, "formation_energy_eV_per_atom": -1.194, "structure_is_from": "OQMD"}, {"formula": "CuO", "space_group": "C2/c", "share_of_atoms": 0.4, "formation_energy_eV_per_atom": -0.771, "structure_is_from": "the Materials Project"}], "energy_above_that_mixture_meV_per_atom": 85}, "structure": {"cell": {"a": 5.178, "b": 5.481, "c": 5.762, "alpha": 70.28, "beta": 66.34, "gamma": 64.92}, "sites": [["Pb", "1a", 0, 0, 0], ["Cu", "1a", 0.2705, 0.3884, 0.1228], ["Cu", "1a", 0.8504, 0.7276, 0.6139], ["Te", "1a", 0.5122, 0.4253, 0.5609], ["O", "1a", 0.1409, 0.3916, 0.847], ["O", "1a", 0.2474, 0.7562, 0.4171], ["O", "1a", 0.5179, 0.5893, 0.816], ["O", "1a", 0.5343, 0.234, 0.3262], ["O", "1a", 0.7116, 0.066, 0.7426], ["O", "1a", 0.8751, 0.5152, 0.3727]], "relaxed_in": "r²SCAN", "before_relaxation": {"source": "a calculated one from the Alexandria database", "space_group": "P1", "cell": {"a": 5.253, "b": 5.493, "c": 5.855, "alpha": 69.94, "beta": 66.64, "gamma": 64.31}, "sites": [["Pb", "1a", 0, 0, 0], ["Cu", "1a", 0.268, 0.3808, 0.1245], ["Cu", "1a", 0.8315, 0.743, 0.6039], ["Te", "1a", 0.4981, 0.4358, 0.5614], ["O", "1a", 0.1343, 0.402, 0.8488], ["O", "1a", 0.2258, 0.7719, 0.4142], ["O", "1a", 0.5079, 0.6095, 0.8096], ["O", "1a", 0.5313, 0.2373, 0.3272], ["O", "1a", 0.704, 0.0686, 0.7464], ["O", "1a", 0.8613, 0.5314, 0.3747]]}}, "notes_on_the_results": {"notes": ["Through its 6 O, Pb shares edges with 2 Cu, and corners with 5 Cu and 6 Te. Through its 4 O, Cu1 shares edges with 1 Pb and 1 Te, and corners with 2 Pb, 3 Cu (Cu–O–Cu 115 to 157°) and 2 Te. Through its 5 O, Cu2 shares edges with 1 Pb and 2 Te, and corners with 3 Pb, 3 Cu (Cu–O–Cu 115 to 157°) and 1 Te. Through its 6 O, Te shares edges with 3 Cu, and corners with 6 Pb and 3 Cu.", "Spin–orbit coupling changes the gap by at most a third, and on average narrows the direct gaps by under a third of the least one, so the bands are taken not to be inverted by it.", "Without a U, the gap in r²SCAN of a compound with moments on an open d shell can be several times too narrow."]}, "run_times": {"relaxation_and_ground_state": ["The learned potential PET-MAD, first guess at the structure, which DFT may not use (10 atoms): 13 s on 4 vCPUs (AMD EPYC).", "r²SCAN single point, 2 runs (10 atoms): 9 s (150 k-points, light settings) and 11 s (80 k-points, spin-polarised) on 4 vCPUs (AMD EPYC).", "r²SCAN single point, 27 runs (spin-polarised): from 6 s (10 atoms, 150 k-points, light settings) to 99 s (10 atoms, 384 k-points) on 16 vCPUs, summing to 6.8 min.", "r²SCAN relaxation, 3 runs (spin-polarised): from 18 s (10 atoms, 150 k-points, 7 steps) to 26 s (20 atoms, 90 k-points, 8 steps) on 16 vCPUs (AMD EPYC), summing to 67 s.", "r²SCAN single point with band energies, 4 runs (20 atoms, spin-polarised): from 9 s (48 k-points, bands at 13 k-points) to 67 s (160 k-points, bands at 292 k-points) on 16 vCPUs (AMD EPYC), summing to 2.1 min.", "r²SCAN+SOC single point with band energies, 2 runs (20 atoms, 48 k-points): 23 s (bands at 13 k-points) and 27 s (with a search for the band edges over many further k-points) on 16 vCPUs (AMD EPYC).", "Together these used 2.9 vCPU-hours."]}}